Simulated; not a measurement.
{"material": "amorphous SiO₂/largely crystalline HfO₂ with an oxide layer of 75% Ta and 25% Dy", "family": "dipole layers between amorphous silica and largely crystalline hafnia", "design": {"dopant": "Dy", "codopant": "Ta", "share": 75}, "added_cations_1e14_per_cm2": {"Dy": 1.81, "Ta": 5.44}, "method": "Learned potentials made this structure. NEP89 quenched the two films, and PET-MAD relaxed them, and then, with every mass set to 25 u, melted the middle of the stack at 5000 K, held it at 3200 K for 4.5 ps, cooled it to 1400 K in 9 ps and then to 100 K, and relaxed it. r²SCAN in our DFT code at 500 eV (PAW, Γ point, dipole correction) then relaxed it for up to 12 steps, towards 0.12 eV/Å. Atoms tagged 0 stayed where the potentials put them, and those tagged 2 moved as one body. The undoped stacks' and crystalline oxides' values were calculated beforehand in our DFT code, with the same PAW files. A threshold shift is the vacuum step of a blank, which is the same stack with a layer of HfO₂, less this stack's. The learned potential is poor for open 4f shells, so it melted Y in place of Dy, and only the DFT relaxation tells the two apart. There Dy is trivalent, with its 4f electrons held in the core, so their levels are left out of the gap.", "check_against_measurements": "This method missed its check: for six elements, differences between mean shifts were 0.32 V off, where 0.25 was allowed and predicting no change gives 0.44. That supports a large change's direction, and not its size. The other quantities are unchecked. Measured with Dy alone, in other stacks: about −0.25 V from a 1 nm cap, of which an unknown share reached the interface (Van Elshocht et al., Journal of Vacuum Science and Technology B 27, 209, 2009).", "limits": "There is no silicon channel, gate metal or fixed charge, and the layer was put at the interface by hand. The potentials have no explicit long-range electrostatics. PET-MAD's energies favour large dipoles more than r²SCAN's do, so it probably exaggerates differences between layers. The slab's free faces can set its gap. The melt's height is fixed by an assumed volume for each oxide, which the added thickness mostly repeats.", "note": "This is one small glass. Its step scatters from glass to glass by 0.6 to 1.2 V, depending on the layer, so only the mean of many is a prediction. A state's shares are as our DFT code divides it among the atoms, and another division would give other shares.", "caution": "Some of these results are doubtful; see the notes after them.", "zero_of_the_shifts": "The blank only adds HfO₂ to HfO₂, which should shift nothing, yet its vacuum step lies 0.26 ± 0.05 V from that of the stack with no layer, for an unknown cause. So the zero of these shifts is unsure by about that much, and those from the blank were mostly more negative than the measured ones. This layer's mean shift is negative from the blank and positive from the stack with no layer, so the calculation doesn't show which way it moves a threshold.", "threshold_shift_of_all_cells_V": {"mean": -0.129, "standard_error": 0.079, "cells": 127, "mean_from_the_stack_with_no_layer": 0.136}, "r2SCAN": {"vacuum_step_hafnia_less_silica_eV": -2.293, "slab_gap_eV": 3.783, "highest_filled_state_shares": {"O": 0.94, "Si": 0.03, "Hf": 0.0, "Dy": 0.01, "Ta": 0.01}, "lowest_empty_state_shares": {"O": 0.44, "Si": 0.0, "Hf": 0.53, "Dy": 0.0, "Ta": 0.04}, "threshold_shift_V": 0.516, "largest_force_left_eV_per_angstrom": 0.114, "dopants": {"Dy": {"effective_coordination_number": 5.0, "oxygen_bond_angstrom": 2.206, "share_of_its_oxygens_on_Si": 0.36, "share_of_its_oxygens_on_Hf": 0.55}, "Ta": {"effective_coordination_number": 4.56, "oxygen_bond_angstrom": 1.914, "share_of_its_oxygens_on_Si": 0.16, "share_of_its_oxygens_on_Hf": 0.68}}, "Si_O_Si_bridges": 41, "oxygens_on_one_Si": 14, "O_O_bonds": 0}, "structure_from_the_learned_potentials": {"cell_angstrom": [10.5, 10.5, 30.0], "elements": "O O Si O Si Si Si O O O O Si O O O O O O O Si O Si O Si O Si Si O O Si O Si O O O O O Si O O Si O Si Si O O Si O O O O Si Si O O O Si O Si O O O O O O O O Si O Si Si O O O O O Hf O O Hf Hf Hf O O Hf O O O O O Hf O O Hf Hf Hf Hf O O O O O Hf O Hf O O O Hf O O O O O O O Hf Hf Hf Hf Hf O Hf Hf O O O O O O Hf O O Hf O O O Hf O O Hf O O O O O Dy O O O Ta Ta O O Ta O Ta Ta O O Ta Dy O O O O O O O O", "tags": "10101110010010010110101010010010010000111011101000000100111001110110001011212111111121122221121212111121122121122222111111212111111121111221111111111111111111111111111111", "positions_angstrom": [[3.747, 1.292, 10.018], [4.858, 1.587, 7.646], [4.845, 6.68, 9.515], [4.294, 5.002, 6.724], [0.394, 3.765, 11.447], [4.537, 0.906, 11.391], [6.383, 3.411, 12.116], [9.667, 4.363, 6.128], [8.791, 8.791, 8.272], [1.268, 2.439, 11.771], [9.619, 6.216, 7.792], [8.195, 3.984, 6.749], [3.884, 5.676, 10.332], [8.882, 0.385, 5.177], [7.023, 5.058, 6.393], [9.629, 3.445, 10.503], [2.601, 3.229, 5.912], [3.542, 0.468, 12.627], [5.304, 2.201, 12.008], [2.325, 1.642, 6.013], [5.764, 10.032, 13.834], [7.65, 1.052, 6.023], [2.724, 5.34, 12.707], [9.894, 7.629, 8.528], [4.164, 8.446, 12.62], [5.708, 5.776, 6.981], [1.197, 8.036, 6.252], [3.413, 9.51, 14.929], [0.794, 8.129, 7.85], [0.125, 5.529, 6.698], [5.674, 7.662, 10.476], [8.999, 10.402, 8.277], [2.305, 1.253, 7.616], [6.951, 3.506, 10.601], [0.942, 1.291, 5.27], [7.701, 0.554, 7.575], [5.988, 5.991, 8.568], [3.509, 1.893, 8.523], [4.155, 3.712, 16.254], [0.458, 9.579, 11.318], [2.522, 5.815, 11.227], [0.524, 9.231, 5.4], [5.572, 8.559, 11.813], [4.211, 9.783, 13.567], [10.272, 3.977, 13.003], [8.339, 3.732, 8.346], [2.016, 10.065, 15.475], [3.242, 3.494, 8.532], [4.696, 9.592, 7.089], [5.389, 7.23, 6.319], [7.774, 2.646, 5.97], [4.857, 0.524, 6.388], [4.173, 8.086, 6.997], [10.342, 7.274, 12.554], [3.883, 7.493, 8.49], [3.593, 0.827, 5.404], [8.287, 4.154, 9.932], [8.863, 8.58, 17.824], [0.623, 7.962, 11.323], [1.544, 5.079, 7.358], [6.196, 0.616, 5.489], [9.318, 0.8, 12.437], [1.234, 4.933, 10.699], [10.103, 7.471, 10.109], [0.556, 6.672, 5.631], [9.183, 0.372, 9.807], [2.089, 7.394, 11.05], [10.387, 0.167, 5.757], [2.803, 8.039, 6.136], [2.924, 4.26, 7.128], [9.418, 10.186, 11.263], [10.269, 0.291, 7.367], [5.065, 2.77, 21.402], [8.498, 1.072, 22.0], [6.054, 4.548, 22.999], [6.452, 7.348, 15.897], [1.78, 6.294, 23.976], [9.473, 9.758, 19.992], [2.929, 4.526, 20.138], [1.601, 6.325, 20.359], [5.782, 2.111, 19.384], [0.421, 1.709, 13.424], [7.579, 2.928, 13.135], [8.351, 8.199, 21.926], [9.465, 1.045, 23.754], [7.489, 2.966, 20.399], [0.537, 1.136, 20.679], [6.053, 1.047, 23.006], [8.251, 2.795, 24.101], [3.109, 8.046, 23.938], [6.942, 6.3, 22.381], [6.318, 1.865, 15.303], [1.634, 6.053, 18.413], [1.78, 9.791, 23.98], [4.025, 8.008, 22.072], [6.943, 2.796, 22.382], [1.307, 2.928, 20.163], [8.249, 6.29, 24.096], [4.987, 6.284, 21.524], [7.697, 6.144, 20.484], [8.687, 9.609, 15.036], [5.057, 3.827, 18.604], [9.467, 4.546, 23.741], [1.88, 10.071, 18.887], [3.299, 4.627, 17.934], [3.105, 1.043, 23.927], [0.028, 2.788, 23.038], [4.46, 6.039, 14.731], [6.943, 9.797, 22.384], [8.482, 4.451, 22.056], [2.576, 6.159, 22.175], [8.248, 9.791, 24.107], [0.027, 6.293, 23.04], [0.027, 9.791, 23.049], [6.052, 8.047, 23.008], [0.74, 4.541, 24.814], [4.02, 4.53, 22.047], [4.036, 1.005, 22.085], [8.75, 4.02, 14.388], [8.888, 4.504, 20.02], [0.433, 2.318, 16.595], [8.212, 5.829, 13.625], [9.465, 8.046, 23.75], [8.661, 7.807, 19.657], [3.107, 4.547, 23.926], [3.823, 1.132, 19.882], [6.926, 0.452, 20.092], [2.431, 9.981, 22.086], [2.709, 8.034, 20.489], [4.386, 9.245, 17.692], [8.466, 7.005, 11.944], [4.961, 9.75, 21.614], [0.74, 1.046, 24.823], [8.864, 1.135, 19.978], [4.4, 6.348, 17.823], [6.553, 7.576, 12.815], [9.428, 5.929, 18.598], [1.779, 2.792, 23.974], [0.738, 8.04, 24.821], [9.835, 2.823, 19.178], [1.017, 9.592, 20.542], [0.324, 4.628, 20.702], [9.442, 2.094, 14.878], [2.545, 2.746, 22.037], [5.573, 10.124, 11.189], [6.641, 7.912, 18.925], [2.935, 4.391, 14.512], [4.923, 1.436, 17.597], [1.868, 5.155, 16.232], [6.886, 4.562, 15.501], [9.806, 9.246, 16.411], [0.209, 5.777, 17.024], [1.472, 2.675, 14.937], [8.246, 5.684, 10.484], [6.178, 6.121, 14.279], [1.068, 0.063, 14.294], [3.455, 0.304, 18.115], [5.983, 3.086, 16.562], [5.798, 4.745, 12.835], [1.233, 8.946, 16.301], [5.536, 7.726, 17.495], [7.569, 0.658, 13.982], [0.12, 7.655, 20.42], [1.8, 2.985, 18.163], [8.327, 9.027, 11.575], [9.849, 4.171, 16.338], [10.096, 0.567, 17.089], [2.37, 0.787, 16.558], [7.222, 2.552, 17.901], [10.068, 7.115, 16.029]]}, "structure_after_r2SCAN": {"cell_angstrom": [10.5, 10.5, 30.0], "elements": "O O Si O Si Si Si O O O O Si O O O O O O O Si O Si O Si O Si Si O O Si O Si O O O O O Si O O Si O Si Si O O Si O O O O Si Si O O O Si O Si O O O O O O O O Si O Si Si O O O O O Hf O O Hf Hf Hf O O Hf O O O O O Hf O O Hf Hf Hf Hf O O O O O Hf O Hf O O O Hf O O O O O O O Hf Hf Hf Hf Hf O Hf Hf O O O O O O Hf O O Hf O O O Hf O O Hf O O O O O Dy O O O Ta Ta O O Ta O Ta Ta O O Ta Dy O O O O O O O O", "tags": "10101110010010010110101010010010010000111011101000000100111001110110001011212111111121122221121212111121122121122222111111212111111121111221111111111111111111111111111111", "positions_angstrom": [[3.761, 1.299, 10.017], [4.858, 1.587, 7.646], [4.854, 6.685, 9.504], [4.294, 5.002, 6.724], [0.43, 3.786, 11.37], [4.575, 0.907, 11.366], [6.416, 3.415, 12.108], [9.667, 4.363, 6.128], [8.791, 8.791, 8.272], [1.322, 2.462, 11.661], [9.619, 6.216, 7.792], [8.195, 3.984, 6.749], [3.9, 5.675, 10.316], [8.882, 0.385, 5.177], [7.023, 5.058, 6.393], [9.644, 3.453, 10.468], [2.601, 3.229, 5.912], [3.593, 0.481, 12.617], [5.368, 2.177, 12.0], [2.325, 1.642, 6.013], [5.827, 10.029, 13.8], [7.65, 1.052, 6.023], [2.697, 5.37, 12.659], [9.894, 7.629, 8.528], [4.202, 8.458, 12.602], [5.708, 5.776, 6.981], [1.197, 8.036, 6.252], [3.482, 9.544, 14.912], [0.794, 8.129, 7.85], [0.125, 5.529, 6.698], [5.697, 7.66, 10.459], [8.999, 10.402, 8.277], [2.305, 1.253, 7.616], [6.962, 3.532, 10.592], [0.942, 1.291, 5.27], [7.701, 0.554, 7.575], [5.988, 5.991, 8.568], [3.509, 1.893, 8.523], [4.229, 3.776, 16.208], [0.491, 9.606, 11.284], [2.526, 5.841, 11.175], [0.524, 9.231, 5.4], [5.606, 8.561, 11.789], [4.274, 9.796, 13.543], [10.328, 3.979, 12.933], [8.339, 3.732, 8.346], [2.078, 10.105, 15.422], [3.242, 3.494, 8.532], [4.696, 9.592, 7.089], [5.389, 7.23, 6.319], [7.774, 2.646, 5.97], [4.857, 0.524, 6.388], [4.173, 8.086, 6.997], [10.382, 7.318, 12.551], [3.883, 7.493, 8.49], [3.593, 0.827, 5.404], [8.299, 4.167, 9.918], [8.912, 8.677, 17.714], [0.654, 7.991, 11.308], [1.544, 5.079, 7.358], [6.196, 0.616, 5.489], [9.38, 0.846, 12.395], [1.244, 4.972, 10.625], [10.107, 7.488, 10.115], [0.556, 6.672, 5.631], [9.192, 0.394, 9.795], [2.112, 7.425, 11.011], [10.387, 0.167, 5.757], [2.803, 8.039, 6.136], [2.924, 4.26, 7.128], [9.454, 10.215, 11.24], [10.269, 0.291, 7.367], [5.011, 2.954, 21.339], [8.474, 1.289, 21.916], [6.006, 4.745, 22.913], [6.481, 7.4, 15.842], [1.731, 6.491, 23.89], [9.409, 9.932, 19.884], [2.916, 4.693, 20.053], [1.583, 6.504, 20.25], [5.733, 2.238, 19.347], [0.508, 1.743, 13.329], [7.635, 2.937, 13.101], [8.308, 8.392, 21.847], [9.416, 1.242, 23.667], [7.431, 3.152, 20.316], [0.474, 1.304, 20.617], [6.004, 1.244, 22.92], [8.202, 2.992, 24.014], [3.06, 8.243, 23.851], [6.894, 6.497, 22.294], [6.381, 1.879, 15.255], [1.642, 6.169, 18.313], [1.731, 9.988, 23.893], [3.97, 8.195, 21.995], [6.894, 2.993, 22.295], [1.263, 3.095, 20.096], [8.2, 6.487, 24.01], [4.944, 6.475, 21.436], [7.681, 6.336, 20.404], [8.77, 9.648, 14.915], [5.09, 3.939, 18.556], [9.418, 4.743, 23.655], [1.828, 10.252, 18.83], [3.33, 4.729, 17.863], [3.056, 1.24, 23.841], [-0.021, 2.984, 22.951], [4.508, 6.106, 14.677], [6.894, 9.994, 22.298], [8.43, 4.64, 21.973], [2.529, 6.347, 22.089], [8.2, 9.988, 24.02], [-0.022, 6.49, 22.954], [-0.022, 9.988, 22.963], [6.004, 8.244, 22.922], [0.691, 4.738, 24.727], [3.977, 4.723, 21.966], [3.995, 1.19, 22.02], [8.814, 4.042, 14.323], [8.871, 4.681, 19.949], [0.513, 2.366, 16.468], [8.26, 5.839, 13.567], [9.416, 8.243, 23.663], [8.642, 7.976, 19.554], [3.058, 4.744, 23.839], [3.807, 1.27, 19.829], [6.874, 0.588, 20.142], [2.378, 10.16, 22.005], [2.665, 8.217, 20.404], [4.332, 9.356, 17.628], [8.517, 7.037, 11.908], [4.896, 9.932, 21.568], [0.691, 1.243, 24.736], [8.813, 1.31, 19.89], [4.413, 6.451, 17.765], [6.588, 7.574, 12.785], [9.431, 6.046, 18.491], [1.73, 2.99, 23.888], [0.69, 8.237, 24.735], [9.809, 3.003, 19.145], [0.956, 9.77, 20.473], [0.303, 4.82, 20.636], [9.538, 2.128, 14.805], [2.487, 2.933, 21.954], [5.599, 10.12, 11.153], [6.636, 8.076, 18.793], [3.015, 4.439, 14.454], [4.905, 1.541, 17.547], [1.918, 5.192, 16.163], [6.946, 4.575, 15.467], [9.876, 9.318, 16.307], [0.239, 5.842, 16.937], [1.566, 2.72, 14.82], [8.275, 5.694, 10.472], [6.235, 6.146, 14.258], [1.12, 0.086, 14.243], [3.43, 0.422, 18.065], [6.038, 3.099, 16.509], [5.812, 4.725, 12.85], [1.31, 9.003, 16.281], [5.513, 7.848, 17.391], [7.626, 0.681, 13.897], [0.09, 7.819, 20.322], [1.812, 3.074, 18.111], [8.354, 9.074, 11.585], [9.909, 4.227, 16.248], [10.152, 0.638, 16.983], [2.394, 0.872, 16.47], [7.242, 2.51, 17.873], [10.127, 7.186, 15.934]]}, "notes_on_the_results": {"known_limit": "Where our DFT code holds a lanthanide's 4f shell in the core, it uses pslibrary's PAW files with an added f projector. That projector was set by agreement with VASP, so a repeat in VASP isn't wholly independent. "}, "run_times": ["melt and quench of 2 cells with the learned potential PET-MAD, 64 runs (170 atoms): 2,599 to 6,915 s each on 4 vCPUs (AMD EPYC, Intel Xeon).", "r²SCAN relaxation in our DFT code, 128 runs (170 atoms): 125 to 1,267 s each on 16 vCPUs (AMD EPYC, Intel Xeon).", "HSE06 single point in our DFT code, 4 runs (170 atoms): 543 to 1,200 s each on 16 vCPUs (AMD EPYC, Intel Xeon)."]}